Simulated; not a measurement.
{"formula": "Ti2AlC", "space_group": "P6_3/mmc", "property": "the optical frequencies, with the atoms that move in each", "method": {"name": "lattice dynamics at Γ, starting from the crystal as relaxed in BLYP", "program": "our DFT code", "run_in": "BLYP", "as_run": ["Our DFT code calculated the vibrations at Γ by perturbation theory in BLYP, for the relaxed crystal."], "in_general": "The harmonic frequencies at the zone centre of the primitive cell are calculated in the ground state's own method and magnetic order, for a metal or an insulator. They leave out the longitudinal shift, anharmonicity and the rest of the zone, so they can't show that a crystal is stable. Against 15 or more crystals' measurements, r²SCAN's and HSE06's highest frequency was typically 2 or 3% off, more if soft. Our DFT code gives the force constants, or VASP the forces on displaced atoms, from which our own scripts take them. The scripts impose the crystal's symmetry and the acoustic sum rule, and find the modes."}, "notes": ["Our DFT code calculated the vibrations at Γ by perturbation theory in BLYP, for the relaxed crystal."], "structure": {"cell": {"a": 3.109, "c": 13.815}, "sites": [["Ti", "4f", "1/3", "2/3", 0.5832], ["Al", "2c", "1/3", "2/3", 0.25], ["C", "2a", 0, 0, 0]], "relaxed_in": "BLYP", "starting_structure": "a calculated one from the Materials Project"}, "values": {"lowest_optical_vibration_at_Γ_in_cm⁻¹": 89, "highest_vibration_at_Γ_without_the_longitudinal_shift_in_cm⁻¹": 602}, "notes_on_the_results": {"notes": ["Optical vibrations at Γ in cm⁻¹, each with the element that has the largest share of its kinetic energy: 89 (×2, 89% Ti), 138 (×2, 96% Al), 140 (91% Ti), 161 (×2, 80% Al), 240 (82% Al), 247 (×2, 96% Ti), 248 (×2, 100% Ti), 293 (80% Al), 342 (100% Ti), 371 (82% Ti), 553 (90% C), 561 (91% C), 602 (×2, 89% C), 602 (×2, 89% C).", "Each element's frequency in cm⁻¹, if one of its atoms moved in every primitive cell, all in step, with the other atoms held, as a root mean square over sites and directions: Ti 250, Al 194 and C 557. That leaves out the forces between an atom and its own copies, the nearest 3.1 Å away, so an atom that moved alone could be far faster. The root mean square of all the frequencies at Γ, with the three acoustic ones as zero, is 344 cm⁻¹."]}, "run_times": {"this_calculation": ["Our DFT code, BLYP DFPT Γ-point phonons with their ground state (8 atoms, 1,024 k-points): 39 s on 16 vCPUs (AMD EPYC)."]}}